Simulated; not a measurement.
{"formula": "NbNiCuZn", "space_group": "F-43m", "property": "orbital make-up of the electronic states", "method": {"name": "r²SCAN, with Löwdin's projections of the states", "program": "our DFT code", "known_error": "In our tests on 61 crystals, our DFT code and VASP agreed within 0.05 eV on a centre and 1 point on a share nine times in ten, but another choice of orbitals often changes a share by 10 to 60% of itself, and typically moves a centre by 0.1 eV, or by 0.3 for an early metal's d and 0.7 for a metal's p."}, "notes": ["Our DFT code projects the states on free atoms' orbitals, made orthogonal by Löwdin's method, and our own script averages over energy, so counts and shares are approximate.", "A shell's centre is the mean energy of the middle 80% of its filled states, over all its element's atoms, and its marks are the means around their 10% and 90% points. Its count includes its share of the bonds, so a formally empty shell has one too.", "In our tests against measurement (in arXiv:1505.05245 and arXiv:2007.11150), r²SCAN put the d states of Zn and Cd 1.6 to 3.2 eV too high.", "Energies are from the Fermi level, and states are counted down to −12 eV, or −17 for Nb 4d and Zn 3d. A shell may have gaps between its marks, so its centre is a mean and needn't be a level. Weight in a distant band can pull a mark far out, and the centre too.", "Densities of states are of both spins, and are converged to about 5%, except beside narrow peaks and in dips. Those at the Fermi level are averaged over about 0.1 eV, so beside a steep edge they take in its tail.", "The rest of the states lies in shells that aren't named, such as most elements' outer s, or in no orbital, as between the atoms. Most metals' empty p shells aren't projected on, so their neighbours' counts and shares take in part of that weight."], "structure": {"cell": {"a": 5.958}, "sites": [["Nb", "4a", 0, 0, 0], ["Ni", "4c", 0.25, 0.25, 0.25], ["Cu", "4d", 0.75, 0.75, 0.75], ["Zn", "4b", 0.5, 0.5, 0.5]], "relaxed_in": "r²SCAN", "starting_structure": "a calculated one from the Open Quantum Materials Database"}, "values": {"filled_shells": {"Nb 4d": {"electrons_per_atom": 4.8, "centre_eV": -2.57, "lower_mark_eV": -5.5, "upper_mark_eV": -0.3}, "Ni 3d": {"electrons_per_atom": 8.8, "centre_eV": -2.08, "lower_mark_eV": -3.5, "upper_mark_eV": -0.9}, "Cu 3d": {"electrons_per_atom": 9.7, "centre_eV": -3.47, "lower_mark_eV": -4.4, "upper_mark_eV": -2.0}, "Zn 3d": {"electrons_per_atom": 9.9, "centre_eV": -7.23, "lower_mark_eV": -7.4, "upper_mark_eV": -6.7}}, "states_at_the_fermi_level_per_eV_per_atom": 0.35, "mean_states_per_eV_per_atom_in_ranges_from_the_fermi_level": {"−1.5 to 0 eV": 0.71, "−0.3 to 0 eV": 0.65, "0 to 0.3 eV": 0.22, "0 to 1.5 eV": 0.55}, "shares_at_the_fermi_level_percent": {"Nb 4d": 53, "Ni 3d": 20, "Cu 3d": 12, "Zn 3d": 1, "the rest": 15}, "states_at_the_fermi_level_per_eV_per_atom_of_its_element": {"Nb 4d": 0.74, "Ni 3d": 0.27, "Cu 3d": 0.16, "Zn 3d": 0.008}}, "ground_state": {"method": "r²SCAN", "program": "our DFT code", "energy_above_hull_meV_per_atom": 44, "magnetic_order": "none"}, "notes_on_the_results": {"notes": ["Within 1.5 eV of the Fermi level the density of states, per eV and atom and averaged over about 0.1 eV, is highest (1.84) at the upper end of that range. Within 1.5 eV of the Fermi level it is lowest (0.18) at +0.25 eV."]}, "run_times": {"this_property": ["Our DFT code, r²SCAN single point with density of states (4 atoms, 10×10×10 k-mesh, 19×19×19 k-mesh for the density of states): 20 s on 4 vCPUs (AMD EPYC)."]}}